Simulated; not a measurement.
{"formula": "LiNbO3", "space_group": "C2/m", "property": "orbital make-up of the electronic states", "method": {"name": "r²SCAN, with Löwdin's projections of the states", "program": "our DFT code", "known_error": "In our tests on 61 crystals, our DFT code and VASP agreed within 0.05 eV on a centre and 1 point on a share nine times in ten, but another choice of orbitals often changes a share by 10 to 60% of itself, and typically moves a centre by 0.1 eV, or by 0.3 for an early metal's d and 0.7 for a metal's p."}, "notes": ["Our DFT code projects the states on free atoms' orbitals, made orthogonal by Löwdin's method, and our own script averages over energy, so counts and shares are approximate.", "A shell's centre is the mean energy of the middle 80% of its filled states, over all its element's atoms, and its marks are the means around their 10% and 90% points. Its count includes its share of the bonds, so a formally empty shell has one too.", "What a shell has below the lowest energy that is counted, as in the 2s bands of N, O and F, is left out, so its count can be short.", "Energies are from the valence-band top, and states are counted down to −12 eV. A shell may have gaps between its marks, so its centre is a mean and needn't be a level. Weight in a distant band can pull a mark far out, and the centre too.", "The shares of the highest filled and the lowest empty state are means over any states that are degenerate with them. Those within 0.3 eV can differ, since a flatter band nearby can outweigh that state.", "The rest of the states lies in shells that aren't named, such as most elements' outer s, or in no orbital, as between the atoms. Most metals' empty p shells aren't projected on, so their neighbours' counts and shares take in part of that weight.", "The remaining notes are on the crystal's structure and ground state.", "In a wide-gap oxide of Ti, V, Nb, Ta, Mo or W, the gap in r²SCAN is typically 0 to 15% below the measured edge of absorption, by our tests."], "structure": {"cell": {"a": 5.041, "b": 9.671, "c": 5.055, "beta": 101.52}, "sites": [["Li", "4g", 0, 0.1643, 0], ["Nb", "4h", 0, 0.344, 0.5], ["O", "4i", 0.3027, 0, 0.2977], ["O", "8j", 0.2434, 0.2917, 0.2637]], "relaxed_in": "r²SCAN", "starting_structure": "a calculated one from the Materials Project"}, "values": {"filled_shells": {"Nb 4d": {"electrons_per_atom": 2.5, "centre_eV": -3.48, "lower_mark_eV": -4.4, "upper_mark_eV": -1.6}, "O 2p": {"electrons_per_atom": 4.9, "centre_eV": -1.95, "lower_mark_eV": -4.1, "upper_mark_eV": -0.4}}, "shares_within_0.3_eV_of_the_valence_band_top_percent": {"O 2p": 96, "Nb 4d": 2, "the rest": 2}, "shares_within_0.3_eV_of_the_conduction_band_bottom_percent": {"Nb 4d": 79, "O 2p": 17, "the rest": 4}, "shares_of_the_highest_filled_state_percent": {"O 2p": 97, "Nb 4d": 1, "the rest": 2}, "shares_of_the_lowest_empty_state_percent": {"Nb 4d": 84, "O 2p": 14, "the rest": 2}}, "ground_state": {"method": "r²SCAN", "program": "our DFT code", "energy_above_hull_meV_per_atom": 60, "magnetic_order": "none"}, "notes_on_the_results": {"notes": ["The remaining notes are on the crystal's structure and ground state.", "The crystal lies 60 meV per atom above another structure of this formula, a measured one (COD 2101175) in space group R3c."]}, "run_times": {"this_property": ["Our DFT code, r²SCAN single point with density of states (10 atoms, 180 k-points, 1,859-point k-mesh for the density of states): 16 s on 16 vCPUs (AMD EPYC)."]}}